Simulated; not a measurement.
{"formula": "AgZnAsO4", "space_group": "I-4", "property": "phonon spectrum", "method": {"name": "harmonic phonons by finite displacements in r²SCAN", "program": "The DFT code for the forces and phonopy 4.13 for the interpolation, with our own scripts for the force constants and sums", "known_error": "In our tests of r²SCAN on insulators without moments, the highest optical frequency at Γ, without any longitudinal shift, was typically 1.3% from the measured one (91 crystals) and the entropy at 298 K 1.2% (62), with nine in ten within about 6 and 4%, but one soft polar mode was 30% too low."}, "notes": ["The force constants are from frozen waves at 10 distinct wavevectors, on a superlattice that is at least 14 Å across.", "The LO–TO splitting is from Born charges and ε∞ found by perturbation theory with r²SCAN.", "The optical frequencies at Γ are without the shift of the longitudinal modes.", "The sums over the modes are given whether or not the crystal survives to each temperature, and leave out anharmonicity and thermal expansion.", "An instability between the calculated wavevectors could be missed, as could a weak one to a uniform strain.", "The Debye temperature is that of a Debye spectrum with the same mean frequency, and can lie far from the usual one, which rests on the sound waves.", "The dispersion's lines are in the reciprocal axes of the conventional cell, and run from Γ up to the wave that doubles the primitive cell. A point with * is interpolated, which is least sure for the lowest branches, and can make a real mode imaginary. At ζ = 0 the longitudinal modes have their shift for that direction.", "Wavevectors q are in the reciprocal axes of the conventional cell.", "The remaining notes are on the crystal's structure and ground state.", "r²SCAN puts Cu's and Ag's filled d levels too high, so such a compound's gap is typically 0.8 to 1.5 eV too narrow, and can close."], "values": {"has_imaginary_modes": false, "highest_frequency_cm-1": 865, "optical_frequencies_at_gamma_cm-1": [54, 71, 71, 181, 194, 194, 235, 235, 274, 360, 402, 451, 464, 464, 785, 800, 800, 831], "highest_longitudinal_frequency_at_gamma_cm-1": 865, "frequencies_at_zone_boundary_cm-1": {"q = (1/2, 0, 1/2)": [17, 50, 60, 84, 93, 124, 137, 176, 201, 221, 240, 279, 371, 395, 458, 462, 494, 793, 806, 825, 858], "q = (1/2, 1/2, 0)": [29, 47, 57, 68, 82, 116, 182, 186, 199, 223, 234, 274, 370, 383, 462, 464, 486, 799, 806, 827, 850], "q = (0, 0, 1)": [38, 38, 43, 83, 83, 138, 142, 193, 193, 229, 229, 288, 371, 423, 454, 475, 475, 803, 803, 825, 852]}, "dispersion_cm-1": {"(ζ, 0, 0)": {"ζ = 0": [0, 0, 0, 54, 71, 74, 181, 194, 212, 235, 249, 274, 360, 402, 451, 464, 505, 785, 800, 831, 865], "ζ = 1/4*": [23, 32, 49, 67, 77, 85, 171, 184, 210, 228, 241, 279, 364, 399, 453, 463, 503, 786, 803, 829, 863], "ζ = 1/2": [29, 55, 70, 77, 93, 112, 141, 170, 205, 223, 239, 282, 370, 396, 457, 461, 497, 793, 808, 827, 856], "ζ = 3/4*": [29, 58, 60, 78, 83, 129, 146, 174, 204, 226, 232, 285, 372, 408, 454, 470, 487, 800, 809, 825, 850], "ζ = 1": [38, 38, 43, 83, 83, 138, 142, 193, 193, 229, 229, 288, 371, 423, 454, 475, 475, 803, 803, 825, 852]}, "(ζ, ζ, 0)": {"ζ = 0": [0, 0, 0, 54, 71, 74, 181, 194, 212, 235, 249, 274, 360, 402, 451, 464, 505, 785, 800, 831, 865], "ζ = 1/8*": [17, 23, 48, 54, 73, 81, 181, 195, 202, 232, 243, 278, 363, 400, 451, 464, 504, 786, 801, 830, 864], "ζ = 1/4": [25, 40, 58, 71, 88, 95, 176, 187, 196, 225, 238, 280, 368, 393, 454, 464, 498, 789, 804, 829, 860], "ζ = 3/8*": [27, 50, 57, 75, 83, 110, 179, 186, 197, 221, 235, 277, 370, 386, 458, 464, 491, 795, 806, 828, 853], "ζ = 1/2": [29, 47, 57, 68, 82, 116, 182, 186, 199, 223, 234, 274, 370, 383, 462, 464, 486, 799, 806, 827, 850]}, "(0, 0, ζ)": {"ζ = 0": [0, 0, 0, 61, 71, 71, 194, 194, 221, 235, 235, 274, 389, 402, 462, 464, 464, 800, 800, 831, 845], "ζ = 1/4*": [20, 20, 28, 62, 72, 72, 193, 193, 214, 234, 234, 276, 385, 407, 461, 466, 466, 801, 801, 829, 846], "ζ = 1/2": [33, 33, 44, 76, 76, 76, 193, 193, 197, 232, 232, 281, 378, 415, 458, 470, 470, 802, 802, 827, 849], "ζ = 3/4*": [37, 37, 44, 81, 81, 107, 171, 193, 193, 230, 230, 286, 373, 421, 455, 473, 473, 802, 802, 825, 851], "ζ = 1": [38, 38, 43, 83, 83, 138, 142, 193, 193, 229, 229, 288, 371, 423, 454, 475, 475, 803, 803, 825, 852]}}, "density_of_states": {"bin_width_cm-1": 50, "percent_of_modes": [8, 17, 4, 11, 12, 5, 0, 8, 1, 14, 0, 0, 0, 0, 0, 4, 11, 4]}, "mean_frequency_cm-1": 340, "mean_frequency_by_element_cm-1": {"Ag": 70, "Zn": 179, "As": 323, "O": 453}, "debye_temperature_of_the_mean_frequency_K": 653, "widest_gap_cm-1": 280, "branch_groups": [{"branches": 11, "range_cm-1": [0, 249], "kinetic_energy_percent": {"O": 33, "Ag": 27, "Zn": 23, "As": 17}}, {"branches": 1, "range_cm-1": [271, 288], "kinetic_energy_percent": {"O": 83, "Zn": 15}}, {"branches": 2, "range_cm-1": [360, 423], "kinetic_energy_percent": {"O": 79, "As": 14}}, {"branches": 3, "range_cm-1": [451, 505], "kinetic_energy_percent": {"O": 82, "As": 10}}, {"branches": 2, "range_cm-1": [785, 811], "kinetic_energy_percent": {"O": 82, "As": 18}}, {"branches": 1, "range_cm-1": [825, 831], "kinetic_energy_percent": {"O": 99}}, {"branches": 1, "range_cm-1": [845, 865], "kinetic_energy_percent": {"O": 82, "As": 18}}], "zero_point_energy_meV_per_atom": 63.3, "vibrational_free_energy_meV_per_atom": {"50 K": 62, "100 K": 59, "200 K": 43, "298 K": 20, "600 K": -87, "1000 K": -285}, "vibrational_entropy_J_per_K_mol_atoms": {"50 K": 4.4, "100 K": 10.0, "200 K": 19.2, "298 K": 26.2, "600 K": 41.2, "1000 K": 53.2}, "isochoric_heat_capacity_J_per_K_mol_atoms": {"50 K": 5.9, "100 K": 10.5, "200 K": 16.1, "298 K": 19.2, "600 K": 23.0, "1000 K": 24.2}, "isochoric_specific_heat_at_298_K_J_per_g_K": 0.431, "mean_on_site_force_constant_N_per_m": {"Ag": 47, "Zn": 186, "As": 764, "O": 258}, "rms_displacement_along_one_axis_at_298_K_Å": {"Ag": 0.188, "Zn": 0.137, "As": 0.112, "O": 0.142}, "rms_displacement_along_one_axis_at_0_K_Å": {"Ag": 0.056, "Zn": 0.05, "As": 0.04, "O": 0.065}, "rms_displacement_by_axis_at_298_K_Å": {"Ag": {"c": 0.259, "perpendicular to c": 0.139}, "Zn": {"c": 0.142, "perpendicular to c": 0.134}, "As": {"c": 0.135, "perpendicular to c": 0.099}, "O": {"c": 0.166, "perpendicular to c": 0.129}}}, "structure": {"cell": {"a": 5.048, "c": 8.002}, "sites": [["Ag", "2a", 0, 0, 0], ["Zn", "2c", 0, 0.5, 0.25], ["As", "2b", 0, 0, 0.5], ["O", "8g", 0.1661, 0.2216, 0.3805]], "relaxed_in": "r²SCAN", "starting_structure": "a calculated one from the Alexandria database"}, "ground_state": {"method": "r²SCAN", "program": "dft", "energy_above_hull_meV_per_atom": 19, "magnetic_order": "none"}, "notes_on_the_results": {"notes": ["The zone's boundary is listed only where a wave doubles the cell. The softest mode there has 60% of its kinetic energy on Ag, 16% on Zn, 13% on O and 11% on As, and moves the atoms mostly along c. Ag moves furthest."]}, "run_times": {"this_property": ["r²SCAN single point, 13 runs (7 atoms, 256 k-points): 16 to 30 s each on 4 vCPUs (Intel Xeon), summing to 5.3 min.", "r²SCAN single point, 104 runs: from 11 s (14 atoms, 128 k-points) to 71 s (28 atoms, 64 k-points) on 16 vCPUs (Intel Xeon), summing to 45 min.", "r²SCAN DFPT permittivity and Born charges with their ground state (7 atoms, 144 k-points, further k-points of its own for the field's response): 21 s on 16 vCPUs (AMD EPYC).", "phonopy, phonon spectrum and thermal properties from given force constants (7 atoms): 3 s on 4 vCPUs (Intel Xeon).", "phonopy, phonon density of states from given force constants (7 atoms): 3 s on 4 vCPUs (Intel Xeon).", "phonopy, phonon dispersion from given force constants (7 atoms): 1 s on 4 vCPUs (Intel Xeon).", "Together these used 12 vCPU-hours."]}}